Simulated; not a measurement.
{"formula": "CsB3O5", "space_group": "P2_12_12_1", "property": "relaxed structure and ground state", "method": {"name": "PBE", "program": "VASP 6.6.1", "in_general": "The crystal is relaxed with density functional theory in VASP, a plane-wave PAW code, using PBE, a GGA functional, with spin. DFT starts from a learned potential's guess (PET-MAD or PET-OMat) where that lies near the starting structure, and from the starting structure too where the guess goes far. A few collinear magnetic orders are tried wherever a moment survives, and the relaxation keeps the starting symmetry unless such an order lowers it. All this is at 0 K, for perfectly ordered crystals, without zero-point energy, spin–orbit coupling, a Hubbard U or long-range dispersion forces. VASP gives the energies, forces and stresses, and our own optimiser moves the atoms and the cell, with the stress corrected for the finite cutoff."}, "values": {"volume_Å3_per_atom": 14.48, "density_g_per_cm3": 3.13, "formation_energy_eV_per_atom": -2.418, "band_gap_eV": 5.27, "least_direct_gap_eV": 5.35, "magnetic_order": "none"}, "structure": {"cell": {"a": 6.056, "b": 8.531, "c": 10.092}, "sites": [["Cs", "4a", 0.0044, 0.2358, 0.1387], ["B", "4a", 0.0296, 0.9289, 0.8029], ["B", "4a", 0.0576, 0.1493, 0.6406], ["B", "4a", 0.2447, 0.6272, 0.0343], ["O", "4a", 0.0586, 0.7725, 0.7825], ["O", "4a", 0.1021, 0.563, 0.9449], ["O", "4a", 0.1276, 0.483, 0.6057], ["O", "4a", 0.1561, 0.0332, 0.7321], ["O", "4a", 0.2388, 0.2166, 0.5608]], "relaxed_in": "PBE", "starting_structure": "a measured one from the Crystallography Open Database", "before_relaxation": {"space_group": "P2_12_12_1", "cell": {"a": 6.213, "b": 8.521, "c": 9.17}, "sites": [["Cs", "4a", 0.0196, 0.2412, 0.1293], ["B", "4a", 0.0288, 0.9247, 0.8051], ["B", "4a", 0.0755, 0.149, 0.6477], ["B", "4a", 0.2342, 0.629, 0.0306], ["O", "4a", 0.0376, 0.772, 0.7672], ["O", "4a", 0.0857, 0.5656, 0.9435], ["O", "4a", 0.127, 0.4786, 0.5974], ["O", "4a", 0.1679, 0.0306, 0.7449], ["O", "4a", 0.248, 0.2147, 0.5589]]}}, "measured": ["Measured at an unlisted temperature: a = 6.213 Å, b = 8.521 Å and c = 9.170 Å (Krogh-Moe, Acta Crystallographica B, 1974; COD 2105428). The relaxed volume is 7.4% larger. In the measured cell, the relaxed fractional coordinates put every atom within 0.20 Å of its measured place."], "notes_on_the_results": {"notes": ["Relaxed CsB₃O₅: space group P2_12_12_1, 36 atoms in the primitive cell, 14.48 Å³ per atom, 3.13 g/cm³", "Neighbours: Cs has 10 O at 3.02 to 3.92 Å [3 more O at 4.24 to 4.28 Å]. B1 and B3 have 3 O at 1.36 to 1.41 Å. B2 has 4 O (3 at 1.48 and 1 at 1.49 Å). O1 has 2 B at 1.36 and 1.48 Å (124° apart) and 1 Cs at 3.02 Å. O2 has 2 B at 1.36 and 1.49 Å (127° apart) and 2 Cs at 3.46 and 3.63 Å. O3 has 2 B at 1.40 and 1.41 Å (119° apart) and 3 Cs (1 at 3.29, 1 at 3.37 and 1 at 3.92 Å). O4 has 2 B at 1.37 and 1.48 Å (122° apart) and 2 Cs at 3.17 and 3.22 Å. O5 has 2 B at 1.36 and 1.48 Å (123° apart) and 1 Cs at 3.46 Å. The shortest Cs–B distance is 3.56 Å.", "Formation energy: −2.418 eV per atom, from bcc Cs (space group Im-3m), α-rhombohedral B (space group R-3m) and O₂ molecules.", "Magnetism: no moments survive from a start with parallel spins.", "Band gap (PBE): 5.27 eV, indirect, from a point near k = (0, 0.39, 0) to Γ. At their nearest, the two edges' k-points lie 0.29 Å⁻¹ apart. The least direct gap is 5.35 eV, at Γ. Here k is in the reciprocal axes of the conventional cell."]}, "run_times": {"this_calculation": ["The learned potential PET-MAD, first guess at the structure, which DFT may not use (36 atoms): 16 s on 4 vCPUs (Intel Xeon).", "VASP, PBE single point, 2 runs (36 atoms): 78 s (12 k-points, spin-polarised, light settings) and 2.2 min (54 k-points) on 32 vCPUs.", "The learned potential PET-OMat, finite-difference Hessian to precondition DFT's relaxation, 2 runs (36 atoms): 13 to 14 s each on 4 vCPUs (Intel Xeon).", "VASP, PBE relaxation, 2 runs (36 atoms, 12 k-points): 2.9 min (3 steps) and 9.0 min (14 steps) on 32 vCPUs (Intel Xeon).", "VASP, PBE single point with band energies (36 atoms, 24 k-points, bands at 71 k-points): 6.9 min on 32 vCPUs (AMD EPYC).", "Together these used 12 vCPU-hours."]}}